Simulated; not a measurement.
{"formula": "CoAu3Al6", "space_group": "P3m1", "property": "Mössbauer parameters", "of": {"nucleus": "197Au"}, "method": {"name": "r²SCAN", "program": "dft", "known_error": "Those of linear gold(I) were 11 to 38% too small, and those of square-planar gold(III) up to 1.9 mm/s off, most of all where the measured one is near zero."}, "notes": ["Spin–orbit coupling is left out, which can move the gradients at and beside Au. In our tests it moved some heavy elements' by next to nothing, and Bi's in Bi₂Se₃ by over half.", "The line was fitted to shifts from −1.47 to +2.45 mm/s, so one outside that range may be further off.", "The remaining notes are on the crystal's structure and ground state.", "r²SCAN puts the magnetic metals Cr, Fe and Co too low in energy beside many of their compounds, so one that has been made can seem unstable, most of all where that element is among its competing phases."], "caution": "Some of these results are doubtful; see the notes after them.", "values": {"sites": {"Au1": {"isomer_shift_mm_per_s": null, "quadrupole_splitting_mm_per_s": 1.82, "Vzz_1e21_V_per_m2": 17.2, "asymmetry": 0, "Vzz_axis": "along c (towards a neighbouring Al)"}, "Au2": {"isomer_shift_mm_per_s": null, "quadrupole_splitting_mm_per_s": -0.06}, "Au3": {"isomer_shift_mm_per_s": null, "quadrupole_splitting_mm_per_s": 1.3, "Vzz_1e21_V_per_m2": 12.3, "asymmetry": 0, "Vzz_axis": "along c (towards a neighbouring Al)"}}}, "structure": {"cell": {"a": 4.234, "c": 10.481}, "sites": [["Co", "1a", 0, 0, 0], ["Au", "1a", 0, 0, 0.4777], ["Au", "1b", "1/3", "2/3", 0.1561], ["Au", "1b", "1/3", "2/3", 0.6707], ["Al", "1a", 0, 0, 0.2356], ["Al", "1a", 0, 0, 0.7744], ["Al", "1b", "1/3", "2/3", 0.3968], ["Al", "1b", "1/3", "2/3", 0.9113], ["Al", "1c", "2/3", "1/3", 0.0317], ["Al", "1c", "2/3", "1/3", 0.578]], "relaxed_in": "r²SCAN", "starting_structure": "a guess, made by putting other elements into another crystal's structure, and relaxing or resizing it with learned potentials"}, "ground_state": {"method": "r²SCAN", "program": "dft", "energy_above_hull_meV_per_atom": 72, "magnetic_order": "none"}, "notes_on_the_results": {"notes": ["The parameters are for atoms at rest. Velocities are for the γ ray of 77.3 keV. The splitting has the sign of eQVzz, for the ground level's tabulated quadrupole moment Q of +547 mb (Stone, IAEA, INDC(NDS)-0833, 2021). A site's number counts its element's sites in the structure's order.", "At Au1 the isomer shift comes out as +4.99 mm/s.", "At Au2 the isomer shift comes out as +4.17 mm/s.", "At Au2, a coarser mesh of k-points changes the quadrupole splitting by 0.02 mm/s.", "So its gradient, in 10²¹ V/m², isn't given as a value: Vzz = −0.52 along c (towards a neighbouring Al) and η = 0.", "At Au3 the isomer shift comes out as +5.11 mm/s.", "By Löwdin's projections in the DFT code, Au1's d orbitals hold 9.54 electrons, and dxy + dx²−y² − (dxz + dyz)/2 − dz² is −0.01, with z along the axis of Vzz; Au2's d orbitals hold 9.53 electrons, and dxy + dx²−y² − (dxz + dyz)/2 − dz² is +0.04, with z along the axis of Vzz; Au3's d orbitals hold 9.54 electrons, and dxy + dx²−y² − (dxz + dyz)/2 − dz² is +0.01, with z along the axis of Vzz. These counts move charge from anions to cations, so they compare only between sites with like neighbours, and to about 0.03 electron. A positive imbalance makes Vzz more positive, but uneven p orbitals, which aren't counted, often outweigh it.", "The isomer shift is against a source in Pt, from the density at the nucleus by a straight line that is fitted to the measured shifts of 12 sites. It misses those by nearly a fifth of their range, so the shift isn't given as a value."]}, "run_times": {"this_property": ["r²SCAN single point with electric field gradients (10 atoms, 2,888 k-points): 82 s on 4 vCPUs (Intel Xeon).", "r²SCAN single point with electric field gradients on a coarser k-mesh as a check (10 atoms, 1,125 k-points): 41 s on 4 vCPUs (Intel Xeon).", "r²SCAN single point (10 atoms, 576 k-points): 24 s on 4 vCPUs (AMD EPYC).", "Together these used 9.8 vCPU-minutes."]}}